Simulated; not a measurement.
{"formula": "Tl2Ni(SO4)2·6H2O", "space_group": "P2_1/c", "property": "refractive index and optical absorption", "method": {"name": "r²SCAN+U by independent particles, moved to HSE06's gap, without excitons, local fields, phonons or spin–orbit coupling", "program": "dft", "known_error": "We have no test on magnets, and in our tests on 54 other crystals with direct gaps over 1.2 eV, it missed the refractive index measured below the gap by 3% on average."}, "notes": ["In a magnet one shift for all transitions is crude, and those within an ion's own shell, which colour many such crystals, are missing. If p, d or f levels of Tl form a band edge, spin–orbit coupling mixes them, which can brighten a weak or forbidden transition, though not one that parity forbids, and can shrink the spread between polarisations.", "Spin–orbit coupling, which is left out, narrows the band gap by an estimated 0.14 eV, and may move the onsets by as much.", "The onsets share the error of HSE06's gap. In our tests on 44 magnetic insulators of 3d metals, HSE06 missed the measured gap, mostly an edge of absorption, by 0.7 eV on average, and was usually too wide.", "Coordinates of k are in the reciprocal axes of the conventional cell.", "The remaining notes are on the crystal's structure and ground state.", "In our tests on oxides of divalent Mn or Ni, the gap in r²SCAN with a U was mostly too narrow, by up to 1.8 eV.", "With spin–orbit coupling a gap in r²SCAN+U is usually too narrow, so it needn't be nearer the real one than the gap without.", "r²SCAN+U can choose the wrong magnetic order, or give one to a crystal that really has none."], "caution": "The crystal's structure or ground state is in some doubt; see the notes after the results.", "structure": {"cell": {"a": 6.211, "b": 12.309, "c": 9.095, "beta": 106.15}, "sites": [["Tl", "4e", 0.3494, 0.1497, 0.634], ["Ni", "2a", 0, 0, 0], ["H", "4e", -0.004, 0.1867, 0.8566], ["H", "4e", 0.0704, 0.5964, 0.7701], ["H", "4e", 0.0885, 0.1243, 0.2463], ["H", "4e", 0.3181, 0.0913, 0.2139], ["H", "4e", 0.3212, 0.6433, 0.5254], ["H", "4e", 0.3399, 0.5565, 0.4054], ["S", "4e", 0.2661, 0.6346, 0.0925], ["O", "4e", 0.0278, 0.1114, 0.8333], ["O", "4e", 0.0532, 0.6743, 0.1186], ["O", "4e", 0.161, 0.1109, 0.1652], ["O", "4e", 0.2198, 0.5669, 0.9531], ["O", "4e", 0.3007, 0.5654, 0.5018], ["O", "4e", 0.3903, 0.5674, 0.2253], ["O", "4e", 0.4082, 0.7287, 0.0786]], "relaxed_in": "r²SCAN+U (U = 2.4 eV on Ni)", "starting_structure": "a calculated one from the Materials Project"}, "values": {"refractive_index_at_long_wavelengths": 1.64, "electronic_permittivity": 2.7, "refractive_index_at_589_nm": 1.66, "refractive_index_at_589_nm_by_polarisation": {"at 52° from a": 1.66, "along b": 1.66, "at 35° from c": 1.67}, "birefringence_at_long_wavelengths": 0.011, "birefringence_at_589_nm": 0.012, "abbe_number": 49, "onset_of_direct_absorption_at_1_per_μm_eV": 5.99, "onset_above_band_gap_eV": 0.1, "onset_of_direct_absorption_at_10_per_μm_eV": 6.73, "direct_absorption_at_589_nm_per_μm": 0, "efficiency_of_an_ideal_solar_cell_0.5_μm_thick_by_direct_absorption_percent": 0.0}, "measured": ["Measured: refractive index 1.6224 (at 589 nm, greatest principal value).", "Measured: refractive index 1.6024 (Tutton's salt, at 589 nm, least principal value).", "Measured: refractive index 1.6183 (at 589 nm, middle principal value).", "Measured: size of the birefringence 0.02 (monoclinic Tutton's salt, single crystal, at 589 nm)."], "ground_state": {"method": "r²SCAN+U", "program": "dft", "energy_above_hull_meV_per_atom": 0, "magnetic_order": "ferromagnetic", "kind_of_order_is_decided_in_this_method": false}, "notes_on_the_results": {"notes": ["Every transition is moved up by 1.04 eV, which makes the least direct gap 5.94 eV, as in HSE06. The band gap in HSE06 is 5.89 eV, and without a phonon or the flip of a spin nothing is absorbed between the two.", "The transition across r²SCAN+U's least direct gap, at the zone-boundary point k = (0.5, 0, 0), is forbidden or nearly so: its Kane energy 2|p|²/m is under 0.01 eV. The first transition at that point whose mean Kane energy is 1 eV or more lies 0.49 eV higher.", "Some polarisation reaches 1 per μm at 5.96 eV, and at 6.23 eV all of them do, a spread of 0.27 eV. The first polarisation lies at 26° from c and the last at 38° from a, 86° apart.", "Up to 13 eV, the mean ε₂, smoothed by 0.1 eV, has peaks of 2.9 at 7.8 eV, 2.6 at 8.9 eV and 2.5 at 11.2 eV.", "The remaining notes are on the crystal's structure and ground state.", "The magnetic order is undecided, since the lowest states are too close to rank with confidence.", "The gap depends on the order: in r²SCAN+U and on the same k-points, another state, with opposed spins and no net moment, has a gap that is 0.08 eV wider.", "The ground state's band edges weren't searched for again with spin–orbit coupling, so its gap with that may be too wide."]}, "run_times": {"this_property": ["HSE06 single point with band energies (62 atoms, 12 k-points, bands at 7 k-points, spin-polarised): 77 s on 32 vCPUs (AMD EPYC).", "r²SCAN+U single point with independent-particle optics (62 atoms, 60 k-points, 30-point k-mesh for the optics, 321 bands, k·p interpolation between the k-points, spin-polarised): 2.8 min on 16 vCPUs (AMD EPYC).", "r²SCAN+U single point with independent-particle optics (62 atoms, 60 k-points, 1 k-point for the optics, 114 empty bands, spin-polarised): 2.5 min on 16 vCPUs (AMD EPYC).", "Together these used 2.1 vCPU-hours."]}}